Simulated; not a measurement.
{"formula": "Bi3O4Cl", "space_group": "P4/mmm", "property": "spin–orbit splittings at the band edges", "method": {"name": "r²SCAN with spin–orbit coupling", "program": "dft", "known_error": "In our tests on 11 semiconductors with no atom heavier than tellurium, r²SCAN's split-off energies were typically 5% under the measured ones (in Carrier and Wei, arXiv:cond-mat/0403409), while its gaps are usually too narrow, and its spin splittings have had only one test against measurement (Sakano et al., arXiv:1205.3005)."}, "notes": ["The bands, and so the gap, were made self-consistent with spin–orbit coupling, with no atom moved.", "The crystal has an inversion, which with time reversal keeps every level twofold, so no band's spins are split.", "The remaining notes are on the crystal's structure and ground state.", "The gap in r²SCAN is typically 20 to 30% too narrow, by our tests.", "With spin–orbit coupling a gap in r²SCAN is usually too narrow, so it needn't be nearer the real one than the gap without."], "values": {"r²SCAN_gap_without_the_coupling_eV": 1.32, "r²SCAN_gap_with_the_coupling_eV": 1.17, "valence_top_at": "R", "conduction_bottom_at": "Γ", "valence_spin_splitting_meV": 0, "valence_spin_splitting_coefficient_α_eV_Å": 0, "conduction_spin_splitting_meV": 0, "conduction_spin_splitting_coefficient_α_eV_Å": 0}, "measured": ["Measured on Bi3O4Cl (phase not stated): band gap 2.8 eV.", "Measured on Bi3ClO4 (C2/c): band gap 3.16 eV (powder, optical absorption edge).", "Measured on Bi3O4Cl (C2/c): optical gap 2.79 eV (powder, indirect)."], "structure": {"cell": {"a": 3.921, "c": 9.111}, "sites": [["Bi", "1a", 0, 0, 0], ["Bi", "2h", 0.5, 0.5, 0.2824], ["O", "4i", 0, 0.5, 0.1636], ["Cl", "1b", 0, 0, 0.5]], "relaxed_in": "r²SCAN", "starting_structure": "a calculated one from the Alexandria database"}, "ground_state": {"method": "r²SCAN", "program": "dft", "energy_above_hull_meV_per_atom": 4, "magnetic_order": "none"}, "notes_on_the_results": {"notes": ["Without the coupling, neither edge is a threefold level that lies clear of the other bands, so no split-off energy is given."]}, "run_times": {"this_property": ["r²SCAN+SOC single point with band energies (8 atoms, 64 k-points, with a search for the band edges over many further k-points): 5 s on 16 vCPUs (AMD EPYC)."]}}